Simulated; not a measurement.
{"formula": "Th2IrBr2", "space_group": "R-3m", "property": "orbital make-up of the electronic states", "method": {"name": "r²SCAN+rVV10, with Löwdin's projections of the states", "program": "our DFT code", "known_error": "In our tests on 61 crystals, our DFT code and VASP agreed within 0.05 eV on a centre and 1 point on a share nine times in ten, but another choice of orbitals often changes a share by 10 to 60% of itself, and typically moves a centre by 0.1 eV, or by 0.3 for an early metal's d and 0.7 for a metal's p."}, "notes": ["Our DFT code projects the states on free atoms' orbitals, made orthogonal by Löwdin's method, and our own script averages over energy, so counts and shares are approximate.", "A shell's centre is the mean energy of the middle 80% of its filled states, over all its element's atoms, and its marks are the means around their 10% and 90% points. Its count includes its share of the bonds, so a formally empty shell has one too.", "Energies are from the Fermi level, and states are counted down to −12 eV, or −17 for Th 6d and Br 4p. A shell may have gaps between its marks, so its centre is a mean and needn't be a level. Weight in a distant band can pull a mark far out, and the centre too.", "Densities of states are of both spins, and are converged to about 5%, except beside narrow peaks and in dips. Those at the Fermi level are averaged over about 0.1 eV, so beside a steep edge they take in its tail.", "The rest of the states lies in shells that aren't named, such as most elements' outer s, or in no orbital, as between the atoms. Most metals' empty p shells aren't projected on, so their neighbours' counts and shares take in part of that weight.", "The d shell of Th is wide enough to take in part of the neighbours' states, so its weight in the filled states and at the Fermi level can be too high.", "The f shell of Th is empty in the free atom, so its count is mixed in from other states, and its weight in the filled states and at the Fermi level depends much on the projection."], "structure": {"cell": {"a": 4.127, "c": 30.873}, "sites": [["Th", "6c", 0, 0, 0.384], ["Ir", "3a", 0, 0, 0], ["Br", "6c", 0, 0, 0.2159]], "relaxed_in": "r²SCAN+rVV10", "starting_structure": "a calculated one from the Alexandria database"}, "values": {"filled_shells": {"Th 6d": {"electrons_per_atom": 2.5, "centre_eV": -3.13, "lower_mark_eV": -5.8, "upper_mark_eV": -0.4}, "Th 5f": {"electrons_per_atom": 0.6, "centre_eV": -2.79, "lower_mark_eV": -4.3, "upper_mark_eV": -0.3}, "Ir 5d": {"electrons_per_atom": 7.8, "centre_eV": -3.42, "lower_mark_eV": -4.4, "upper_mark_eV": -2.9}, "Br 4p": {"electrons_per_atom": 5.3, "centre_eV": -4.67, "lower_mark_eV": -5.5, "upper_mark_eV": -3.4}}, "states_at_the_fermi_level_per_eV_per_atom": 0.54, "mean_states_per_eV_per_atom_in_ranges_from_the_fermi_level": {"−1.5 to 0 eV": 0.39, "−0.3 to 0 eV": 0.56, "0 to 0.3 eV": 0.56, "0 to 1.5 eV": 0.65}, "shares_at_the_fermi_level_percent": {"Th 6d": 62, "Th 5f": 16, "Br 4p": 3, "Ir 5d": 2, "the rest": 17}, "states_at_the_fermi_level_per_eV_per_atom_of_its_element": {"Th 6d": 0.84, "Th 5f": 0.21, "Ir 5d": 0.065, "Br 4p": 0.044}}, "ground_state": {"method": "r²SCAN+rVV10", "program": "our DFT code", "energy_above_hull_meV_per_atom": 0, "magnetic_order": "none"}, "notes_on_the_results": {"notes": ["Within 1.5 eV of the Fermi level the density of states, per eV and atom and averaged over about 0.1 eV, is highest (1.61) at the upper end of that range. Within 1.5 eV of the Fermi level it is lowest (0.043) at +0.95 eV.", "These states are calculated without spin–orbit coupling, which would split Br 4p, Ir 5d, Th 5f and Th 6d."]}, "run_times": {"this_property": ["Our DFT code, r²SCAN+rVV10 single point with density of states, 2 runs (5 atoms, 19×19×19 k-mesh for the density of states, spin-polarised): 82 s (10×10×10 k-mesh) and 6.1 min (15×15×15 k-mesh) on 16 vCPUs (Intel Xeon)."]}}